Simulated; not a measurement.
{"formula": "FePd3", "space_group": "Imm2", "property": "plasma frequency and Fermi velocity", "method": {"name": "r²SCAN", "program": "The DFT code and BoltzTraP2 26.3.1", "known_error": "In our tests on 28 metals, its plasma frequencies missed the measured ones by 13% in the median and were mostly too high, most of all in the magnets Fe and FeSn, at 1.7 and 2.6 times the measured."}, "notes": ["BoltzTraP2 interpolated the bands from 1455 irreducible k-points. The sums over the Fermi surface are at 300 K, without spin–orbit coupling. The plasma frequency is Drude's, unscreened. All electrons are taken to have one mean free path λ, which isn't calculated. Correlations that make electrons heavier are left out.", "These are the figures of the magnetic order that is given, and can change much with that order.", "The remaining notes are on the crystal's structure and ground state.", "r²SCAN puts the magnetic metals Cr, Fe and Co too low in energy beside many of their compounds, so one that has been made can seem unstable, most of all where that element is among its competing phases.", "r²SCAN can give a metal moments that are too large, or that the real one lacks, and can choose the wrong order."], "caution": "The crystal's structure or ground state is in some doubt; see the notes after the results.", "values": {"plasma_frequency_eV": 5.42, "rms_fermi_velocity_1e5_m_per_s": 5.79, "resistivity_times_mean_free_path_1e-16_ohm_m2": 11.7, "lowest_plasma_frequency_eV": 4.75, "highest_plasma_frequency_eV": 6.17, "resistivity_times_mean_free_path_along_best_axis_1e-16_ohm_m2": 8.37, "resistivity_times_mean_free_path_along_worst_axis_1e-16_ohm_m2": 18.1, "spin_polarisation_of_current_percent": 49}, "structure": {"cell": {"a": 2.819, "b": 8.86, "c": 4.639}, "sites": [["Fe", "2a", 0, 0, 0], ["Pd", "2b", 0, 0.5, 0.024], ["Pd", "4d", 0, 0.2651, 0.6254]], "relaxed_in": "r²SCAN", "starting_structure": "a calculated one from the Alexandria database"}, "ground_state": {"method": "r²SCAN", "program": "dft", "energy_above_hull_meV_per_atom": 57, "magnetic_order": "ferromagnetic"}, "notes_on_the_results": {"notes": ["The plasma frequency is 6.17 eV along a, 5.25 along c and 4.75 along b, with a root mean square of 5.42.", "The resistivity times λ is 8.37 × 10⁻¹⁶ Ω m² along a, 12.1 along c and 18.1 along b, with a harmonic mean of 11.7.", "The mean plasma frequency is 4.69 eV for the majority spin and 2.73 eV for the minority spin, which add in squares. In these sums the two spins have 0.13 and 0.36 states per eV and atom, with root-mean-square velocities of 9.81 and 3.39 × 10⁵ m/s. With one relaxation time, the current's spin polarisation is 49%, in favour of the majority spin.", "The remaining notes are on the crystal's structure and ground state.", "Another structure of this formula, one from the Materials Project in space group Pm-3m, lies 55 meV per atom below the crystal."]}, "run_times": {"this_property": ["r²SCAN single point with band energies, 6 runs (4 atoms, 3,645 k-points, spin-polarised): from 19 s (bands at 728 k-points) to 45 s (bands at 320 k-points) on 16 vCPUs, summing to 3.0 min.", "BoltzTraP2, band interpolation and Boltzmann transport, 3 runs (4 atoms, 11 bands): from 24 s (210 irreducible k-points) to 29 s (1,455 irreducible k-points) on 4 vCPUs (AMD EPYC), summing to 82 s.", "Together these used 53 vCPU-minutes."]}}